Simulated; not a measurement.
{"material": "amorphous Ge₄₅As₁₇Se₃₈", "nominal_atomic_percent": {"As": 17.0, "Ge": 45.0, "Se": 38.0}, "how_its_cells_were_made": "A learned potential (a NEP) cooled 6 melts of about 100 atoms (starting temperature 1200 K) at 0.7 K/ps, under 0.3 GPa, and another, PET-MAD, annealed them. VASP, in r²SCAN+rVV10 without spin, then relaxed each glass's atoms and volume at 0 K. The melts were cooled under a load, which was chosen to bring six trial glasses near their measured densities. So fast a quench leaves more disorder than a real glass has, and the composition may really crystallise or unmix.", "cell": "Number 6 of 6. One cell's values scatter about the glass's.", "atoms_in_the_cell": {"As": 18, "Ge": 46, "Se": 39}, "structure": {"method": "A learned potential's quench, last relaxed in r²SCAN+rVV10 by our DFT code.", "cubic_cell_side_angstrom": 13.948, "positions_angstrom": {"As": [[5.64, 3.57, 0.61], [5.56, 7.5, 7.35], [3.42, 4.03, 9.43], [12.11, 5.82, 11.59], [9.81, 1.44, 0.46], [2.39, 6.24, 9.46], [12.2, 12.01, 10.3], [2.1, 5.06, 12.69], [5.87, 9.92, 7.35], [1.83, 11.73, 8.87], [10.17, 8.74, 10.77], [8.52, 10.04, 9.52], [10.9, 3.59, 9.22], [1.0, 4.09, 2.76], [11.84, 1.77, 13.03], [9.88, 4.83, 11.11], [13.2, 4.18, 10.06], [11.89, 1.44, 3.77]], "Ge": [[2.18, 0.22, 9.34], [2.99, 2.97, 11.64], [11.79, 7.13, 2.03], [13.1, 4.96, 4.19], [2.99, 3.01, 7.17], [2.63, 12.7, 3.19], [12.71, 13.36, 5.98], [9.4, 12.75, 3.88], [13.87, 6.02, 8.44], [9.14, 6.75, 9.76], [3.15, 6.67, 7.19], [10.86, 13.86, 2.13], [11.07, 3.74, 3.54], [10.39, 10.52, 6.83], [0.32, 4.75, 0.52], [3.89, 9.96, 5.85], [6.02, 7.14, 4.93], [0.62, 11.33, 10.98], [4.95, 1.63, 7.33], [10.94, 1.67, 10.74], [7.19, 1.74, 4.8], [7.65, 10.63, 11.68], [0.82, 10.22, 0.3], [0.2, 1.75, 2.81], [4.88, 0.46, 2.63], [5.22, 2.29, 12.52], [6.05, 13.9, 12.91], [13.33, 11.76, 8.06], [6.63, 6.65, 9.45], [7.99, 10.04, 5.76], [8.93, 0.25, 5.83], [1.67, 8.11, 12.72], [12.04, 4.21, 13.46], [5.94, 9.21, 1.03], [2.62, 4.8, 5.43], [4.28, 10.57, 12.95], [7.55, 3.87, 3.32], [9.83, 12.15, 8.72], [8.54, 13.86, 12.94], [10.69, 5.01, 1.44], [11.95, 7.85, 9.09], [5.32, 7.26, 11.55], [12.98, 12.69, 1.4], [8.24, 8.05, 2.16], [5.89, 4.31, 9.41], [4.45, 5.62, 13.46]], "Se": [[12.6, 11.15, 13.6], [0.43, 11.15, 2.67], [12.75, 0.32, 9.84], [3.71, 9.0, 11.05], [11.35, 11.47, 4.8], [5.41, 0.21, 5.55], [12.65, 9.45, 7.29], [2.14, 11.93, 12.89], [5.65, 12.02, 11.29], [1.67, 0.72, 4.35], [5.47, 5.06, 4.13], [8.9, 0.44, 10.63], [1.48, 1.2, 11.45], [10.85, 0.61, 7.17], [0.18, 4.4, 6.27], [6.82, 3.11, 7.58], [0.04, 8.98, 11.12], [1.12, 1.64, 7.74], [2.71, 11.96, 5.57], [12.56, 7.26, 4.28], [6.91, 3.57, 11.41], [13.94, 7.15, 0.87], [9.03, 11.57, 13.39], [10.41, 9.02, 1.68], [4.2, 7.38, 1.07], [7.61, 11.17, 3.64], [7.15, 8.46, 12.78], [9.35, 4.34, 5.0], [4.58, 8.8, 3.88], [4.57, 0.45, 9.36], [2.06, 8.72, 6.74], [5.04, 12.8, 0.73], [7.83, 12.64, 7.33], [0.56, 0.52, 0.81], [7.38, 0.7, 2.58], [3.88, 2.62, 1.88], [10.22, 6.74, 7.64], [8.44, 5.76, 1.24], [8.33, 7.69, 4.71]]}}, "density": {"method": "The volume that VASP's r²SCAN+rVV10 gave after the learned potential's quench.", "known_error": "It was about 4% under the measured density in 32 chalcogenide glasses and films.", "g_per_cm3": 4.75}, "thermal_conductivity": {"method": "Calculated by the harmonic theory of Allen and Feldman, in r²SCAN+rVV10 without spin, by our plane-wave PAW DFT code. That relaxed the cell's atoms again at its volume, to 0.003 eV/Å, and found its force constants by perturbation theory, at 300 eV and Γ. They were interpolated to 4×4×4 wavevectors. The long-ranged forces of the Born charges are left out in this cell, and the levels there are smeared by 0.05 eV. A mode's diffusivity sums its couplings to the others by the heat flux, and we gave that sum's delta function a Gaussian's standard deviation of 0.43 meV, which is four spacings of the lower half of the modes. The modes have Bose–Einstein statistics, and the structure is frozen at every temperature. Anharmonicity, the long free paths of sound waves, any electrons' heat and a film's interfaces are left out.", "known_error": "It usually reads low, and it failed its check on changes. For about 35 chalcogenide glasses and films at room temperature, it gave a median of about 0.75 of the measured value, and 0.6 to 1.15 for eight in ten. Most bulk selenides read about 0.7, as did Ge₂Sb₂Te₅, the best-measured film, while one laboratory's films and two Te-rich glasses mostly read high. It followed the changes among bulk Ge–Ga–Se glasses, but among like tellurides it did worse than assuming none. Other temperatures are unchecked, and many such glasses soften or crystallise below 600 K.", "at_300_k_w_per_m_k": 0.209, "along_x_y_and_z_at_300_k_w_per_m_k": [0.214, 0.22, 0.194], "by_temperature_w_per_m_k": {"100 K": 0.185, "150 K": 0.199, "200 K": 0.205, "250 K": 0.208, "300 K": 0.209, "400 K": 0.211, "500 K": 0.212, "600 K": 0.212}, "notes_on_the_results": {"cautions": ["Its response to a field was very uneven, or off by over 10% by the program's estimate, so it was run again without the field."]}}, "run_times": ["r²SCAN+rVV10 relaxation, perturbation theory with a field and Allen–Feldman sums in our DFT code (103 atoms): 1,037 s on 16 vCPUs (AMD EPYC).", "r²SCAN+rVV10 relaxation, perturbation theory and Allen–Feldman sums in our DFT code (103 atoms): 824 s on 16 vCPUs (AMD EPYC)."]}